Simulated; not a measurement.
{"formula": "In2V2O7", "space_group": "Fd-3m", "property": "refractive index and optical absorption", "method": {"name": "r²SCAN+U by independent particles, moved to HSE06's gap, without excitons, local fields, phonons or spin–orbit coupling", "program": "dft", "known_error": "We have no test on magnets, and in our tests on 54 other crystals with direct gaps over 1.2 eV, it missed the refractive index measured below the gap by 3% on average."}, "notes": ["Spin–orbit coupling, which is left out, may change the gap and this spectrum.", "HSE06 can hold up moments and open a false gap in a compound that is really a metal, as many with one d electron or a mixed valence are.", "The onsets share the error of HSE06's gap. In our tests on seven magnetic oxides of Ti or V, HSE06's gap was 0.9 to 2.2 eV wider than the measured one.", "Coordinates of k are in the reciprocal axes of the conventional cell.", "The remaining notes are on the crystal's structure and ground state.", "r²SCAN+U can choose the wrong magnetic order, or give one to a crystal that really has none.", "A U can give moments to a compound with one d electron that really has none, as it does the metal SrVO₃, and VO₂, whose ions really pair."], "caution": "Some of these results are doubtful; see the notes after them.", "structure": {"origin_choice": 2, "cell": {"a": 9.844}, "sites": [["In", "16c", 0, 0, 0], ["V", "16d", 0.5, 0.5, 0.5], ["O", "8a", 0.125, 0.125, 0.125], ["O", "48f", 0.4177, 0.125, 0.125]], "relaxed_in": "r²SCAN+U (U = 1 eV on V)", "starting_structure": "a calculated one from the Alexandria database"}, "values": {"refractive_index_at_long_wavelengths": 2.42, "electronic_permittivity": 5.84, "refractive_index_at_589_nm": 2.59, "abbe_number": null, "onset_of_direct_absorption_at_1_per_μm_eV": 2.62, "onset_above_band_gap_eV": 0.64, "onset_of_direct_absorption_at_10_per_μm_eV": 2.81, "direct_absorption_at_589_nm_per_μm": 0, "efficiency_of_an_ideal_solar_cell_0.5_μm_thick_by_direct_absorption_percent": 7.3}, "ground_state": {"method": "r²SCAN+U", "program": "dft", "energy_above_hull_meV_per_atom": 69, "magnetic_order": "ferromagnetic"}, "notes_on_the_results": {"notes": ["Every transition is moved up by 1.54 eV, which makes the least direct gap 2.62 eV, as in HSE06. The band gap in HSE06 is 1.98 eV, and without a phonon or the flip of a spin nothing is absorbed between the two.", "The transition across r²SCAN+U's least direct gap, at a point near k = (0.17, 0, 0), is weak: its Kane energy 2|p|²/m is 0.06 eV, as a mean over polarisations. Several states lie at each end, and the Kane energy is summed over those at one end. The first transition at that point whose mean Kane energy is 1 eV or more lies 0.91 eV higher.", "Up to 10 eV, the mean ε₂, smoothed, has 5 peaks, of which the lowest in energy and the most prominent are 2.4 at 3.0 eV, 4.5 at 4.0 eV, 7.3 at 5.2 eV and 6.8 at 7.7 eV.", "The index rises by 0.2603 from 656 to 486 nm, for an Abbe number of 6.1, which doesn't count, since the crystal absorbs at or near those wavelengths.", "Sunlight (AM1.5G) offers 15.0 mA/cm² above the band gap of 1.98 eV, of which a film 500 nm thick on a mirror, with no reflection at its front, absorbs 4.8 by direct transitions. With only the radiative loss of a perfect absorber with that gap, a film's efficiency would be 7.3%. That is as uncertain as the absorption near the edge.", "The shift exceeds the gap that it corrects, so the strength of the absorption near the edge is uncertain. Where that absorption is strong, the index is uncertain too, even at long wavelengths. In a magnet one shift for all transitions is crude, and those within an ion's own shell, which colour many such crystals, are missing."]}, "run_times": {"this_property": ["HSE06 single point with band energies (22 atoms, 3×3×3 k-mesh, bands at 5 k-points, spin-polarised): 76 s on 16 vCPUs (AMD EPYC).", "r²SCAN+U single point with independent-particle optics, 2 runs (22 atoms, 6×6×6 k-mesh, spin-polarised): 68 s (1 k-point for the optics, 48 empty bands) and 14 min (77 empty bands) on 4 vCPUs (AMD EPYC).", "Together these used 81 vCPU-minutes."]}}